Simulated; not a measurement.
{"formula": "Dy2FeC4", "space_group": "Ibam", "property": "phonon-limited electrical resistivity", "method": {"name": "An attempt at harmonic phonons and their coupling to the electrons by linear response in r²SCAN, without spin–orbit coupling, and then at the Boltzmann equation, whose result our own script scales to the converged plasma energy", "program": "our DFT code", "known_error": "In our tests it gave 0.35 to 1.6 times the measured resistivities of 37 compounds, and typically 0.85 times, but no crystal in those tests has 4f moments."}, "notes": ["The 4f moments of Dy, which would scatter the carriers too, are left out.", "The remaining notes are on the crystal's structure and ground state.", "Dy is calculated as trivalent, with its 4f electrons held in the core, so their moment and levels are left out. Its PAW file is pslibrary's, regenerated with an added f projector that was set by agreement with VASP."], "caution": "Some of these results are doubtful; see the notes after them.", "structure": {"cell": {"a": 7.446, "b": 9.61, "c": 5.005}, "sites": [["Dy", "8j", 0.1577, 0.3557, 0], ["Fe", "4a", 0, 0, 0.25], ["C", "8j", 0.1628, 0.6284, 0], ["C", "8j", 0.1655, 0.0778, 0]], "relaxed_in": "r²SCAN", "starting_structure": "a calculated one from the Materials Project"}, "values": {"resistivity_300K_microohm_cm": null}, "ground_state": {"method": "r²SCAN", "program": "our DFT code", "energy_above_hull_meV_per_atom": 0, "magnetic_order_without_4f_moments": "antiferromagnetic"}, "notes_on_the_results": {"notes": ["No value is given. The ground state has moments, which a run in PBEsol didn't keep, and this calculation is of the crystal without them.", "It is a semimetal or a poor metal, with a plasma energy of 1.0 eV in r²SCAN, whose few carriers depend too much on the functional and the mesh. The run's numbers follow all the same. They may be far off.", "Our DFT code relaxed the crystal again in r²SCAN, where its volume is 0.1% smaller. Linear response gave its harmonic phonons and their coupling to the electrons, on a mesh that stands for a supercell 12 Å wide. The electrons' smearing of 0.4 eV, with which the phonons were calculated, can hide a weak charge-density wave. For the sums over the Fermi surface, the phonons and their coupling were interpolated onto a much denser mesh.", "By the Boltzmann equation, phonons give a perfect crystal 78.3 μΩ cm at 300 K, as the inverse of its mean conductivity. It is 34.5 along a, 254 along b and 185 along c.", "Carriers, in r²SCAN: a plasma energy of 1.03 eV, 0.07 states per eV per atom at the Fermi level, and a root mean square speed of 0.27 × 10⁶ m/s. The plasma energy is a root mean square over directions. It is 1.58 along a, 0.579 along b and 0.565 along c.", "Scattering: λ = 0.09, and λ_tr = 0.09 with each collision counted by how much it turns the current. Half of λ_tr comes from phonons under 35.0 meV. The lifetime, by Drude's formula, is 59.5 fs.", "In μΩ cm, the resistivity is 1207 λ_tr over the square of the plasma energy in eV, times 0.78 for how fully 300 K excites the phonons, and times 0.98 for the rest: the current favours the states that scatter least, and the bands change within kT of the Fermi level. With only the temperature and the phonons' excitation changed, as in Ziman's formula, it rises by 0.462% per K at 300 K, and falls to 7.63 μΩ cm at 77 K, where that formula errs high. Half of the resistivity at 77 K comes from phonons under 15.2 meV.", "The mean free path, weighted by the current, is 16.5 nm. A square wire 8 nm wide along a, the best of three directions at right angles, would have 70.0 μΩ cm, if its walls scatter every electron diffusely. Wires in other directions may differ: in our two tests on cubic metals, they gave up to 7% more in NiAl, and about twice as much in ReO₃.", "By Drude's formula, the resistivity is scaled from the plasma energy on the Fermi surface's mesh to the converged one. The mean free path isn't scaled, and its change with the mesh isn't given. With an eighth of the points on the mesh for the Fermi surface, the resistivity comes out 8% lower, and changes by up to 21% along single directions, and the wire's differs by 3%. That is usually mostly the coarser mesh's own error, and no error bar. The density of states on the mesh for the Fermi surface is 5% below the converged one, so λ is probably about as much too low. The figure that is given for the states at the Fermi level is the converged one, and not the mesh's. The phonons' own mesh wasn't refined. At q = (0.5, 0, 0.5) and q = (0.5, 0.5, 0) in the reciprocal axes of the cell that is given, where a distortion would double the primitive cell, the phonons are merely interpolated, so an instability there could be missed.", "The remaining notes are on the crystal's structure and ground state.", "DFT often gives a metal weak moments, outside its 4f shells, that the real one lacks, so this one's may not be real."]}, "run_times": {"this_property": ["Our DFT code, r²SCAN single point (14 atoms, 45 k-points): 9 s on 4 vCPUs (Intel Xeon).", "Our DFT code, r²SCAN single point (14 atoms, 576 k-points): 15 s on 16 vCPUs (Intel Xeon).", "Our DFT code, r²SCAN relaxation (14 atoms, 256 k-points, 5 steps): 18 s on 16 vCPUs (Intel Xeon).", "Our DFT code, r²SCAN DFPT electron–phonon coupling with its ground state, Boltzmann resistivity and Eliashberg equations (14 atoms, 432 k-points, 16-point q-mesh, 8,192-point fine k- and q-mesh): 4.8 h on 60 vCPUs (Intel Xeon).", "Together these used 285 vCPU-hours."]}}